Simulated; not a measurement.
{"formula": "HgCr2Se4", "space_group": "Fd-3m", "property": "sound speeds, the Debye temperature, and rough estimates of the thermal conductivity", "method": {"name": "Christoffel's equation for sound, starting from the crystal as relaxed in r²SCAN", "program": "VASP 6.6.1", "run_in": "r²SCAN", "by_quantity": ["Debye temperature, longitudinal speed of sound, transverse speed of sound: r²SCAN, from the elastic constants"], "in_general": "The elastic constants, from strained cells in the ground state's own method, give the speeds and the Debye temperature. Cahill's model gives the conductivity of a glass, and Slack's formula a rough one for the crystal, with no scattering calculated and the anharmonicity guessed from Poisson's ratio. In our test on 51 measured crystals, with r²SCAN's elastic constants, Slack's was typically off by a factor of 2.6, either way. The ground state's own program gives the stresses. Our own scripts fit the elastic constants to them, and apply the published formulas.", "caveats": ["The ground state's runs didn't search the filling of the open d or f shell, so a state of lower energy, perhaps with a gap, may have been missed."]}, "values": {"longitudinal_sound_speed_of_a_polycrystal_in_km/s": 4.09, "shear_sound_speed_of_a_polycrystal_in_km/s": 2.05, "Debye_mean_of_the_sound_speeds_in_km/s": 2.28, "highest_sound_speed_in_any_direction_in_km/s": 4.32, "lowest_sound_speed_in_any_direction_in_km/s": 1.65, "acoustic_impedance_of_a_polycrystal_in_MRayl": 26.6, "Debye_temperature_from_the_elastic_constants_in_K": 240, "least_lattice_thermal_conductivity_at_300_K_by_Cahill's_model_in_W/(m_K)": 0.54, "lattice_thermal_conductivity_at_300_K_by_Slack's_formula_in_W/(m_K)": null}, "structure": {"origin_choice": 2, "cell": {"a": 10.829}, "sites": [["Hg", "8a", 0.125, 0.125, 0.125], ["Cr", "16d", 0.5, 0.5, 0.5], ["Se", "32e", 0.2654, 0.2654, 0.2654]], "relaxed_in": "r²SCAN", "starting_structure": "a calculated one from the Materials Project"}, "notes_on_the_results": {"notes": ["Sound, from the elastic constants by VASP's r²SCAN: in a polycrystal 4.09 km/s lengthwise and 2.05 in shear, from a bulk modulus of 72.1 GPa, a shear modulus of 27.4 GPa and a density of 6.49 g/cm³. Its acoustic impedance is 26.6 MRayl.", "The three waves' speeds in km/s are 3.84, 2.38 and 2.38 along a. Over all directions they range from 1.65 to 4.32.", "Debye temperature: 240 K, from a mean speed of 2.28 km/s, which is over the single crystal's directions and weights the slowest waves most.", "Cahill's model gives 0.54 W/(m K) at 300 K for the conductivity that its lattice would have as a glass, which is roughly the least that it could have.", "In r²SCAN it is a metal, whose electrons carry and scatter heat, so Slack's estimate is left out."]}, "run_times": {"this_calculation": ["The learned potential PET-OMat, finite-difference Hessian to precondition DFT's relaxation, 3 runs (14 atoms): 8 s each on 4 vCPUs (Intel Xeon), summing to 24 s.", "VASP, r²SCAN relaxation in a fixed cell for the elastic constants, 2 runs (14 atoms, 8×8×8 k-mesh, spin-polarised, 4 steps): 49 to 68 min each on 32 vCPUs.", "VASP, r²SCAN relaxation in a fixed cell for the elastic constants (14 atoms, 8×8×8 k-mesh, spin-polarised, 2 steps): 30 min on 16 vCPUs (AMD EPYC).", "Together these used 70 vCPU-hours."]}}